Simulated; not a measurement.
{"formula": "In3PO4", "space_group": "P6_3", "property": "Pockels effect", "method": {"name": "r²SCAN perturbation theory for χ⁽²⁾, the Raman tensors, the Born charges and the vibrations at Γ, in a clamped cell at 0 K and at low optical frequency", "program": "The DFT code, with our own scripts for combining those by Veithen, Gonze and Ghosez's formula", "known_error": "In our tests on three crystals whose gaps in r²SCAN are under 1.5 eV, CdSe's r was 0.9 times the measured one, GaAs's 1.4 times, and CuCl's had the wrong sign."}, "notes": ["r is in Voigt's notation, with x along a and z along c. Symmetry gives the entries that aren't listed, and all change sign in the inverted crystal.", "Each largest value is over all polarisations of the light and directions of the field. The field's sense, which isn't given, is the one that makes r positive, and its parts' signs follow that.", "A field E changes the refractive index n by −n³rE/2.", "The remaining notes are on the crystal's structure and ground state.", "The gap of an oxide of Zn, Cd, In or tetravalent Sn in r²SCAN is often half the real one."], "structure": {"cell": {"a": 8.324, "c": 4.835}, "sites": [["In", "6c", 0.0871, 0.351, 0], ["P", "2b", "1/3", "2/3", 0.5107], ["O", "2b", "1/3", "2/3", 0.1896], ["O", "6c", 0.1319, 0.5513, 0.6177]], "relaxed_in": "r²SCAN", "starting_structure": "a calculated one, made by putting other elements into a structure from the Materials Project or the Crystallography Open Database and relaxing it with the learned potential PET-OMat"}, "values": {"largest_r_pm_per_V": 6.62, "largest_n3r_pm_per_V": 133, "largest_n3r_over_the_permittivity_along_the_field_pm_per_V": 6.8, "of_the_largest_r": {"light_polarised": "at θ = 41° from z, at any φ", "field": "at θ = 63° from z and at the light's φ minus 5°", "electrons_part_pm_per_V": 0.8, "ions_part_pm_per_V": 5.82, "clamped_permittivity_along_the_field": 19.5, "vibrations_that_give_most": [{"frequency_cm-1": 60, "part_pm_per_V": 3.62, "kinetic_energy": "97% on In"}, {"frequency_cm-1": 96, "part_pm_per_V": 2.36, "kinetic_energy": "45% on O, 44% on In and 11% on P"}, {"frequency_cm-1": 140, "part_pm_per_V": 1.01, "kinetic_energy": "62% on O, 20% on In and 18% on P"}]}, "of_the_largest_n3r": {"light_polarised": "at θ = 30° from z, at any φ", "field": "at θ = 55° from z and at the light's φ minus 5°", "refractive_index": 2.764, "r_pm_per_V": 6.29, "electrons_part_pm_per_V": 1.06, "ions_part_pm_per_V": 5.24, "vibrations_that_give_most": [{"frequency_cm-1": 96, "part_pm_per_V": 3.44, "kinetic_energy": "45% on O, 44% on In and 11% on P"}, {"frequency_cm-1": 60, "part_pm_per_V": 2.91, "kinetic_energy": "97% on In"}]}, "r_pm_per_V": {"r51": 5.91, "r33": 4.44, "r13": 1.2, "r41": 0.56}, "electrons_parts_pm_per_V": {"r51": 0.27, "r33": 1.88, "r13": 0.38, "r41": 0.0}, "ions_parts_pm_per_V": {"r51": 5.65, "r33": 2.55, "r13": 0.82, "r41": 0.56}, "refractive_indices_for_light_polarised": {"across c": 2.427, "along c": 2.912}}, "ground_state": {"method": "r²SCAN", "program": "dft", "energy_above_hull_meV_per_atom": 51, "magnetic_order": "none"}, "notes_on_the_results": {"notes": ["The electrons' response keeps r²SCAN's own gap, which is about 1.1 eV on its k-mesh, though a mesh can miss the band edges. The cell is clamped, as above its acoustic resonances, so the part that a piezoelectric strain adds is left out.", "The ratio of n³r to the clamped permittivity along the field is largest for about the same light and field as n³r. That permittivity is 19.6."]}, "run_times": {"this_property": ["r²SCAN DFPT Raman tensors and χ⁽²⁾ with their ground state (16 atoms, 45 k-points, 360-point k-mesh for the density and further k-points of its own for the field's response): 4.2 min on 16 vCPUs (AMD EPYC).", "r²SCAN DFPT Γ-point phonons, permittivity and Born charges with their ground state (16 atoms, 96 k-points, further k-points of its own for the field's response): 85 s on 16 vCPUs (AMD EPYC).", "Together these used 91 vCPU-minutes."]}}